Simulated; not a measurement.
{"formula": "Hf4ZnC3", "space_group": "P6_3/mmc", "property": "electric field gradients and quadrupole couplings", "method": {"name": "r²SCAN", "program": "dft", "known_error": "In our tests on 74 crystals, 83 quadrupole couplings of various elements lay typically 10% from the measured ones, and within 25% four times in five, though small ones can be far off."}, "notes": ["The gradients are for atoms at rest. Vzz is the tensor's principal value of largest size. A coupling is the size of eQVzz/h, for the isotope's tabulated quadrupole moment Q (Stone, IAEA, INDC(NDS)-0833, 2021). A site's number counts its element's sites in the structure's order.", "Spin–orbit coupling is left out, which can move the gradients at and beside Hf. In our tests it moved some heavy elements' by next to nothing, and Bi's in Bi₂Se₃ by over half."], "structure": {"cell": {"a": 3.285, "c": 24.739}, "sites": [["Hf", "4e", 0, 0, 0.158], ["Hf", "4f", "1/3", "2/3", 0.0525], ["Zn", "2c", "1/3", "2/3", 0.25], ["C", "2a", 0, 0, 0], ["C", "4f", "1/3", "2/3", 0.6106]], "relaxed_in": "r²SCAN", "starting_structure": "a calculated one from the Open Quantum Materials Database"}, "values": {"sites": {"Hf1": {"Vzz_1e21_V_per_m2": 14.4, "asymmetry": 0.0, "isotope": "177Hf", "quadrupole_coupling_size_MHz": 1177, "highest_NQR_line_MHz": 252}, "Hf2": {"Vzz_1e21_V_per_m2": -0.38, "asymmetry": 0.0, "isotope": "177Hf", "quadrupole_coupling_size_MHz": 30.7, "highest_NQR_line_MHz": 6.59}, "Zn": {"Vzz_1e21_V_per_m2": -12.9, "asymmetry": 0.0, "Vzz_axis": "along c", "isotope": "67Zn", "quadrupole_coupling_size_MHz": 37.9, "highest_NQR_line_MHz": 11.4}, "C1": {"Vzz_1e21_V_per_m2": 0.5, "asymmetry": 0.0}, "C2": {"Vzz_1e21_V_per_m2": 0.39, "asymmetry": 0.0}}}, "ground_state": {"method": "r²SCAN", "program": "dft", "energy_above_hull_meV_per_atom": 37, "magnetic_order": "none"}, "notes_on_the_results": {"notes": ["At Hf1, Hf2, C1 and C2, a coarser mesh of k-points may change the gradient by up to a quarter, or by 0.04 × 10²¹ V/m² where it is small."]}, "run_times": {"this_property": ["r²SCAN single point with electric field gradients (16 atoms, 1,083 k-points): 19 s on 16 vCPUs (AMD EPYC).", "r²SCAN single point with electric field gradients (16 atoms, 450 k-points): 32 s on 4 vCPUs (AMD EPYC).", "Together these used 7.2 vCPU-minutes."]}}